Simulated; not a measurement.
{"formula": "HgGeAsBr", "space_group": "P3m1", "property": "electric field gradients and quadrupole couplings", "method": {"name": "r²SCAN+rVV10", "program": "dft", "known_error": "These runs use's own PAW data, which differ from the ground state's."}, "notes": ["The gradients are for atoms at rest. Vzz is the tensor's principal value of largest size. A coupling is the size of eQVzz/h, for the isotope's tabulated quadrupole moment Q (Stone, IAEA, INDC(NDS)-0833, 2021).", "Spin–orbit coupling is left out, which can move the gradients at and beside Hg. In our tests it moved some heavy elements' by next to nothing, and Bi's in Bi₂Se₃ by over half.", "We haven't compared a gradient at Hg with measurement, so the known error doesn't cover it.", "The remaining notes are on the crystal's structure and ground state.", "The gap in r²SCAN+rVV10 is typically 20 to 30% too narrow, by our tests."], "structure": {"cell": {"a": 3.808, "c": 8.531}, "sites": [["Hg", "1a", 0, 0, 0], ["Ge", "1a", 0, 0, 0.2944], ["As", "1b", "1/3", "2/3", 0.4234], ["Br", "1c", "2/3", "1/3", 0.7927]], "relaxed_in": "r²SCAN+rVV10", "starting_structure": "a calculated one from the Alexandria database"}, "values": {"sites": {"Hg": {"Vzz_1e21_V_per_m2": -30.7, "asymmetry": 0.0, "Vzz_axis": "along c (towards a neighbouring Ge)", "isotope": "201Hg", "quadrupole_coupling_size_MHz": 287, "highest_NQR_line_MHz": 144}, "Ge": {"Vzz_1e21_V_per_m2": 0.96, "asymmetry": 0.0, "isotope": "73Ge", "quadrupole_coupling_size_MHz": 4.54, "highest_NQR_line_MHz": 0.756}, "As": {"Vzz_1e21_V_per_m2": -10.8, "asymmetry": 0.0, "isotope": "75As", "quadrupole_coupling_size_MHz": 81.1, "highest_NQR_line_MHz": 40.5}, "Br": {"Vzz_1e21_V_per_m2": 5.29, "asymmetry": 0.0, "isotope": "79Br", "quadrupole_coupling_size_MHz": 39.5, "highest_NQR_line_MHz": 19.8}}}, "ground_state": {"method": "r²SCAN+rVV10", "program": "dft", "energy_above_hull_meV_per_atom": 64, "magnetic_order": "none"}, "run_times": {"this_property": ["r²SCAN+rVV10 single point with electric field gradients (4 atoms, 450 k-points): 15 s on 4 vCPUs (Intel Xeon)."]}}